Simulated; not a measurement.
{"formula": "Pd7PtAg4", "space_group": "P-1", "property": "relaxed structure and formation energy", "method": {"name": "r²SCAN", "program": "dft", "known_error": "On alloys and other crystals with few anions or none in our tests, it missed measured formation enthalpies by 0.05 eV per atom and volumes by 1.5% on average. Its competing phases and elements may have used any of our builds. Put on one zero, their energies agreed within 0.13 meV per atom in nine of ten, but about one magnetic run in fifty ended in another state."}, "notes": ["A learned potential took the relaxation's first steps, and DFT finished it. No distortion of lower symmetry was looked for, except any that an order of spins or orbitals brings, so the crystal may be unstable against one.", "The values with spin–orbit coupling rest on a further run, with no atom moved. All the others leave it out.", "The hull is built from a list of measured and predicted phases of these elements, in the same method. Most of those were relaxed by a learned potential and then loosely by DFT, which in a few left the potential's cell as it was.", "In our tests the cohesive energies of 22 transition metals missed by 0.4 eV per atom on average, and a compound carries its elements' errors in proportion.", "The states at the Fermi level are averaged over about 0.1 eV.", "A label such as Pd1 counts that element's sites, in the structure's order.", "The formation energy is relative to fcc Pd (ferromagnetic in r²SCAN, unlike the real metal; the moments lower that metal by about 10 meV per Pd atom), fcc Pt and fcc Ag.", "Our list of phases has no other structure of this formula, so none was compared."], "values": {"formation_energy_eV_per_atom": -0.032, "energy_above_hull_meV_per_atom": 29, "cohesive_energy_eV_per_atom": 3.85, "band_gap_eV": 0.0, "states_at_fermi_level_per_eV_per_atom": 0.95, "unenhanced_sommerfeld_coefficient_mJ_per_K2_per_mol_of_atoms": 2.23, "density_g_per_cm3": 12.11, "volume_Å3_per_atom": 15.67, "magnetic_order": "none", "formation_energy_with_spin_orbit_eV_per_atom": -0.034, "band_gap_with_spin_orbit_eV": 0.0, "states_at_fermi_level_with_spin_orbit_per_eV_per_atom": 0.91, "dimensions_of_bonding": 3, "is_polar": false, "nearest_neighbours_Å": {"Pd–Pd": 2.75, "Pd–Ag": 2.76, "Ag–Ag": 2.77, "Pd–Pt": 2.77}, "neighbours": {"Pd1": "2 Pt at 2.80 Å, 6 Pd (2 at 2.80 and 4 at 2.82 Å) and 4 Ag (2 at 2.81 and 2 at 2.83 Å) [cuboctahedron]", "Pd2": "6 Pd at 2.75 to 2.84 Å, 5 Ag at 2.78 to 2.85 Å and 1 Pt at 2.80 Å [anticuboctahedron]", "Pd3": "5 Pd at 2.75 to 2.84 Å, 6 Ag at 2.76 to 2.88 Å and 1 Pt at 2.78 Å [anticuboctahedron]", "Pd4": "7 Pd at 2.75 to 2.84 Å, 2 Pt at 2.77 and 2.79 Å and 3 Ag (1 at 2.81, 1 at 2.83 and 1 at 2.84 Å) [cuboctahedron]", "Pt": "10 Pd at 2.77 to 2.80 Å and 2 Ag at 2.84 Å [cuboctahedron]", "Ag1": "4 Ag (1 at 2.77, 2 at 2.82 and 1 at 2.85 Å) and 8 Pd at 2.79 to 2.88 Å [anticuboctahedron]", "Ag2": "8 Pd at 2.76 to 2.85 Å, 3 Ag (1 at 2.77 and 2 at 2.82 Å) and 1 Pt at 2.84 Å [anticuboctahedron]"}, "lowest_mixture_of_other_formulas": [{"formula": "PdAg", "space_group": "R-3m", "share_of_atoms": 0.5, "formation_energy_eV_per_atom": -0.076, "structure_is_from": "the Materials Project"}, {"formula": "Pd6PtAg", "space_group": "Fm-3m", "share_of_atoms": 0.333, "formation_energy_eV_per_atom": -0.036, "structure_is_by_analogy": true}, {"formula": "Pd2PtAg", "space_group": "Cmmm", "share_of_atoms": 0.167, "formation_energy_eV_per_atom": -0.066, "structure_is_from": "OQMD"}], "energy_above_that_mixture_meV_per_atom": 29}, "structure": {"cell": {"a": 4.838, "b": 5.592, "c": 7.132, "alpha": 90.04, "beta": 102.98, "gamma": 90.02}, "sites": [["Pd", "1a", 0, 0, 0], ["Pd", "2i", 0.2151, 0.4988, 0.6675], ["Pd", "2i", 0.2763, 0.2573, 0.3293], ["Pd", "2i", 0.4984, 0.2543, 0.0021], ["Pt", "1c", 0, 0.5, 0], ["Ag", "2i", 0.2236, 0.9983, 0.6683], ["Ag", "2i", 0.283, 0.7514, 0.3341]], "relaxed_in": "r²SCAN", "before_relaxation": {"source": "a calculated one from the Alexandria database", "space_group": "P-1", "cell": {"a": 4.904, "b": 5.652, "c": 7.19, "alpha": 90.19, "beta": 103.06, "gamma": 90.02}, "sites": [["Pd", "1a", 0, 0, 0], ["Pd", "2i", 0.2156, 0.4985, 0.668], ["Pd", "2i", 0.2751, 0.2583, 0.3281], ["Pd", "2i", 0.4983, 0.2543, 0.0024], ["Pt", "1c", 0, 0.5, 0], ["Ag", "2i", 0.2239, 0.9981, 0.6683], ["Ag", "2i", 0.2831, 0.752, 0.3342]]}}, "notes_on_the_results": {"notes": ["No lower state came from starting with parallel or opposed spins."]}, "run_times": {"relaxation_and_ground_state": ["The learned potential PET-MAD, first guess at the structure, which DFT may not use (12 atoms): 11 s on 4 vCPUs (AMD EPYC).", "r²SCAN single point (12 atoms, 48 k-points, spin-polarised): 30 s on 4 vCPUs (AMD EPYC).", "r²SCAN single point, 19 runs: from 9 s (12 atoms, 192 k-points, light settings) to 47 s (24 atoms, 96 k-points, spin-polarised, light settings) on 16 vCPUs, summing to 9.0 min.", "r²SCAN relaxation, 2 runs (12 atoms, 5 steps): 17 s (192 k-points) and 56 s (480 k-points) on 16 vCPUs (AMD EPYC).", "r²SCAN single point with band energies (12 atoms, 240 k-points, bands at 594 k-points): 29 s on 16 vCPUs (AMD EPYC).", "r²SCAN single point with density of states (12 atoms, 96 k-points, 768-point k-mesh for the density of states): 20 s on 16 vCPUs (AMD EPYC).", "r²SCAN+SOC single point with density of states (12 atoms, 96 k-points, 768-point k-mesh for the density of states): 1.8 min on 16 vCPUs (AMD EPYC).", "Together these used 3.5 vCPU-hours."]}}